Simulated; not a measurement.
{"formula": "NiAuSn2", "space_group": "Pmmn", "property": "relaxed structure and formation energy", "method": {"name": "r²SCAN", "program": "dft", "known_error": "On alloys and other crystals with few anions or none in our tests, it missed measured formation enthalpies by 0.05 eV per atom and volumes by 1.5% on average. Its competing phases and elements may have used any of our builds. Put on one zero, their energies agreed within 0.13 meV per atom in nine of ten, but about one magnetic run in fifty ended in another state."}, "notes": ["A learned potential took the relaxation's first steps, and DFT finished it. No distortion of lower symmetry was looked for, except any that an order of spins or orbitals brings, so the crystal may be unstable against one.", "The values with spin–orbit coupling rest on a further run, with no atom moved. All the others leave it out.", "The hull is built from a list of measured and predicted phases of these elements, in the same method. Most of those were relaxed by a learned potential and then loosely by DFT, which in a few left the potential's cell as it was.", "In our tests the cohesive energies of 22 transition metals missed by 0.4 eV per atom on average, and a compound carries its elements' errors in proportion.", "The states at the Fermi level are averaged over about 0.1 eV.", "A label such as Sn1 counts that element's sites, in the structure's order.", "The formation energy is relative to ferromagnetic fcc Ni, fcc Au and grey Sn.", "r²SCAN puts grey tin, the reference for Sn, about 0.1 eV per atom too far below white tin, the metal (against the real difference in Mehl et al., arXiv:2010.07168). So a metal's formation energy can be about 0.1 eV too high for each Sn atom, as our fit to measured intermetallics also finds, with a wide scatter. That changes its energy above the hull only where elemental Sn is a competing phase."], "structure": {"origin_choice": 2, "cell": {"a": 3.981, "b": 4.488, "c": 8.971}, "sites": [["Ni", "2a", 0.25, 0.25, 0.1667], ["Au", "2b", 0.25, 0.75, 0.3355], ["Sn", "2b", 0.25, 0.75, 0.0227], ["Sn", "2b", 0.25, 0.75, 0.6403]], "relaxed_in": "r²SCAN", "before_relaxation": {"source": "a calculated one from the Alexandria database", "space_group": "Pmmn", "origin_choice": 2, "cell": {"a": 3.982, "b": 4.592, "c": 9.095}, "sites": [["Ni", "2a", 0.25, 0.25, 0.1665], ["Au", "2b", 0.25, 0.75, 0.3345], ["Sn", "2b", 0.25, 0.75, 0.025], ["Sn", "2b", 0.25, 0.75, 0.6386]]}}, "values": {"formation_energy_eV_per_atom": -0.121, "energy_above_hull_meV_per_atom": 76, "cohesive_energy_eV_per_atom": 3.77, "band_gap_eV": 0.0, "states_at_fermi_level_per_eV_per_atom": 0.43, "unenhanced_sommerfeld_coefficient_mJ_per_K2_per_mol_of_atoms": 1.01, "density_g_per_cm3": 10.22, "volume_Å3_per_atom": 20.04, "magnetic_order": "none", "formation_energy_with_spin_orbit_eV_per_atom": -0.122, "band_gap_with_spin_orbit_eV": 0.0, "states_at_fermi_level_with_spin_orbit_per_eV_per_atom": 0.43, "dimensions_of_bonding": 3, "is_polar": false, "nearest_neighbours_Å": {"Ni–Sn": 2.59, "Ni–Au": 2.71}, "neighbours": {"Ni": "6 Sn (2 at 2.59, 2 at 2.62 and 2 at 2.64 Å) and 2 Au at 2.71 Å", "Au": "2 Ni at 2.71 Å and 6 Sn (1 at 2.73, 1 at 2.81 and 4 at 3.01 Å)", "Sn1": "4 Ni (2 at 2.59 and 2 at 2.62 Å), 1 Au at 2.81 Å and 4 Sn at 3.03 Å", "Sn2": "2 Ni at 2.64 Å and 5 Au (1 at 2.73 and 4 at 3.01 Å)"}, "shortest_distances_of_other_pairs_Å": {"Ni–Ni": 3.98, "Au–Au": 3.98}, "lowest_mixture_of_other_formulas": [{"formula": "AuSn", "space_group": "P6_3/mmc", "share_of_atoms": 0.438, "formation_energy_eV_per_atom": -0.13, "structure_is_from": "the Materials Project"}, {"formula": "Ni6Sn5", "space_group": "C2/c", "share_of_atoms": 0.344, "formation_energy_eV_per_atom": -0.226, "structure_is_from": "our own calculations"}, {"formula": "Ni2AuSn4", "space_group": "R-3m", "share_of_atoms": 0.219, "formation_energy_eV_per_atom": -0.181, "structure_is_from": "the Materials Project"}], "energy_above_that_mixture_meV_per_atom": 54}, "notes_on_the_results": {"notes": ["The crystal lies 76 meV per atom above another structure of this formula, one from the Materials Project in space group P-3m1. That structure has a formation energy of −0.196 eV per atom and 19.6 Å³ per atom, and is listed with 4 atoms in its primitive cell. On its own mesh of k-points, that structure's gap is zero in r²SCAN.", "No lower state came from starting with parallel or opposed spins."]}, "run_times": {"relaxation_and_ground_state": ["The learned potential PET-OMat, first guess at the structure, which DFT may not use (8 atoms): 11 s on 4 vCPUs (AMD EPYC).", "r²SCAN single point, 9 runs (8 atoms): from 16 s (210 k-points, light settings) to 41 s (210 k-points, spin-polarised, light settings) on 4 vCPUs (Intel Xeon), summing to 3.6 min.", "r²SCAN single point, 4 runs (16 atoms, spin-polarised, light settings): from 8 s to 34 s (both of those: 108 k-points) on 16 vCPUs, summing to 70 s.", "r²SCAN relaxation, 2 runs (8 atoms): 9 s (540 k-points, 5 steps) and 13 s (224 k-points, 6 steps) on 16 vCPUs.", "r²SCAN single point with band energies (8 atoms, 252 k-points, bands at 250 k-points): 6 s on 16 vCPUs (AMD EPYC).", "r²SCAN single point with density of states (8 atoms, 120 k-points, 960-point k-mesh for the density of states): 32 s on 4 vCPUs (Intel Xeon).", "r²SCAN+SOC single point with density of states (8 atoms, 120 k-points, 960-point k-mesh for the density of states): 14 s on 16 vCPUs (AMD EPYC).", "Together these used 47 vCPU-minutes."]}}